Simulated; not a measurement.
{"formula": "CsCoPO4", "space_group": "P2_1/c", "property": "magnetic ground state among collinear orders", "method": {"name": "r²SCAN+U (U = 2.3 eV on Co)", "program": "dft", "known_error": "On oxides and halides with a U in our tests, it told rightly whether a magnet has a net moment or is an antiferromagnet in 158 of 184, missed measured ordered moments by 0.3 μB on average, and gave an order to 10 of 11 that really have none. Its competing phases and elements may have used any of our builds. Put on one zero, their energies agreed within 0.13 meV per atom in nine of ten, but about one magnetic run in fifty ended in another state."}, "notes": ["The moments are spins alone, and a site's is that within a sphere whose radius is about 0.4 of its atom's shortest bond.", "A label such as Co1 counts that element's sites, in the structure's order.", "In our tests on oxides, the gap in r²SCAN with a U missed measured ones by 0.5 eV on average, and was about as often too wide as too narrow."], "caution": "Some of these results are doubtful; see the notes after them.", "values": {"magnetic_order": "ferrimagnetic", "kind_of_order_is_decided_in_this_method": false, "net_moment_μB_per_formula_unit": 0.75, "magnetisation_T": 0.074, "site_moments_μB": {"Co1": [2.51, -2.51], "Co2": [2.52, -2.52], "O1": [0.03, -0.03], "O2": [0.04, -0.04], "O3": [0.03, -0.03], "O4": [0.03, -0.03], "O5": [0.04, -0.04], "O6": [0.03, -0.03], "O7": [0.04, -0.03], "O8": [0.03, -0.03]}, "list_of_orders": [{"order": "spins opposed in all of the Co2–Co2 pairs at 4.44 Å, all of the Co1–Co1 pairs at 4.52 Å and none of the Co1–Co2 pairs at 5.43 Å", "energy_meV_per_magnetic_atom": -1.6}, {"order": "spins opposed in all of the Co2–Co2 pairs at 4.44 Å, all of the Co1–Co1 pairs at 4.52 Å and half of the Co1–Co2 pairs at 5.43 Å", "energy_meV_per_magnetic_atom": -1.3}, {"order": "spins opposed in none of the Co2–Co2 pairs at 4.44 Å, all of the Co1–Co1 pairs at 4.52 Å and half of the Co1–Co2 pairs at 5.43 Å", "energy_meV_per_magnetic_atom": -1.3}, {"order": "the ground state's order (spins opposed in half of the Co2–Co2 pairs at 4.44 Å, all of the Co1–Co1 pairs at 4.52 Å and half of the Co1–Co2 pairs at 5.43 Å)", "energy_meV_per_magnetic_atom": -1.2}, {"order": "parallel spins", "energy_meV_per_magnetic_atom": 0}]}, "structure": {"cell": {"a": 9.29, "b": 5.476, "c": 18.521, "beta": 90.3}, "sites": [["Cs", "4e", 0.1894, 0.2115, 0.2502], ["Cs", "4e", 0.292, 0.2434, 0.4964], ["Co", "4e", 0.084, 0.747, 0.5884], ["Co", "4e", 0.4102, 0.7077, 0.3325], ["P", "4e", 0.0828, 0.7517, 0.4033], ["P", "4e", 0.407, 0.7092, 0.1541], ["O", "4e", -0.0123, 0.5491, 0.8677], ["O", "4e", 0.0414, 0.503, 0.3692], ["O", "4e", 0.0557, 0.7476, 0.4843], ["O", "4e", 0.2422, 0.6927, 0.8887], ["O", "4e", 0.2913, 0.6988, 0.6008], ["O", "4e", 0.3489, 0.7317, 0.2316], ["O", "4e", 0.4405, 0.0604, 0.6366], ["O", "4e", 0.4559, 0.1349, 0.8555]], "relaxed_in": "r²SCAN+U (U = 2.3 eV on Co)", "starting_structure": "a measured one from the Crystallography Open Database"}, "ground_state": {"method": "r²SCAN+U", "program": "dft", "energy_above_hull_meV_per_atom": 0}, "notes_on_the_results": {"notes": ["By their coarse meshes of k-points, the list's energies can be several meV off.", "The magnetic order is undecided, since the lowest states are too close to rank with confidence. One of them has opposed spins and no net moment, and the values are for another. Spins are opposed in half of the Co2–Co2 pairs at 4.44 Å and in all of the Co1–Co1 pairs at 4.52 Å.", "No state is clearly lower than this one, of those found from 53 collinear starts. The list's distances and energies, per Co, are from rougher runs with fewer k-points, on the structure relaxed from parallel spins. With the full k-points, and relaxed only where that promised a gain, this state lies 1.2 meV per Co below parallel spins. Relaxing this order promised next to no gain, so its structure is the one to which the parallel start relaxed. The gap depends on the order: in r²SCAN+U and on the same k-points, another state, with opposed spins and no net moment, has a gap that is 0.08 eV wider. In the rougher runs, an opposed order at −1.3 meV per Co has a gap in r²SCAN+U that is 0.19 eV wider than parallel spins'. The list leaves out further states, from −1.3 up.", "The electrons with a U may settle in several states, and this is the lowest that a search found in this cell."]}}